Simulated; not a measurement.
{"formula": "Ag2SnSe3", "space_group": "Imm2", "property": "Mössbauer parameters", "of": {"nucleus": "119Sn"}, "method": {"name": "r²SCAN+rVV10", "program": "dft", "known_error": "In our tests its isomer shifts missed 27 measured ones by 0.12 mm/s on average, and its splittings were typically a quarter off, and too large for tin(II)."}, "notes": ["The parameters are for atoms at rest. The splitting has the sign of eQVzz, for the excited nucleus's tabulated quadrupole moment Q of −132 mb (Stone, IAEA, INDC(NDS)-0833, 2021).", "The isomer shift is against CaSnO₃ or SnO₂, from the density at the nucleus by a straight line that is fitted to measured shifts. How well it ranks similar crystals hasn't been tested.", "Spin–orbit coupling is left out, which can move the gradients at and beside Sn. In our tests it moved some heavy elements' by next to nothing, and Bi's in Bi₂Se₃ by over half.", "The remaining notes are on the crystal's structure and ground state.", "r²SCAN+rVV10 puts Cu's and Ag's filled d levels too high, so such a compound's gap is typically 0.6 to 1.1 eV too narrow, and can close."], "caution": "The crystal's structure or ground state is in some doubt; see the notes after the results.", "structure": {"cell": {"a": 4.211, "b": 12.637, "c": 6.164}, "sites": [["Ag", "4d", 0, 0.3357, 0], ["Sn", "2a", 0, 0, 0.0333], ["Se", "2b", 0, 0.5, 0.2702], ["Se", "4d", 0, 0.1678, 0.2505]], "relaxed_in": "r²SCAN+rVV10", "starting_structure": "a calculated one from the Open Quantum Materials Database"}, "values": {"sites": {"Sn": {"isomer_shift_mm_per_s": 1.82, "quadrupole_splitting_mm_per_s": 1.06, "Vzz_1e21_V_per_m2": -12.5, "asymmetry": 0.42, "Vzz_axis": "along b"}}}, "ground_state": {"method": "r²SCAN+rVV10", "program": "dft", "energy_above_hull_meV_per_atom": 34, "magnetic_order": "none"}, "notes_on_the_results": {"notes": ["By Löwdin's projections, Sn's valence shell holds 1.32 s and 2.01 p electrons, of which the p orbital along the axis of Vzz holds 0.70 electrons, and the two across it 0.66 each on average. These counts move charge from anions to cations, so they compare only between sites with like neighbours, and to about 0.03 electron. So small an imbalance says little about the gradient. In a few test crystals an s electron was worth about +3.6 mm/s of shift, and a p electron −0.4.", "The remaining notes are on the crystal's structure and ground state.", "Another structure of this formula, one built by analogy in space group Cc, lies 16 meV per atom below the crystal."]}, "run_times": {"this_property": ["r²SCAN+rVV10 single point with electric field gradients, 2 runs (6 atoms): 20 s (1,125 k-points) and 40 s (2,560 k-points) on 16 vCPUs (Intel Xeon).", "r²SCAN+rVV10 single point (6 atoms, 540 k-points): 53 s on 4 vCPUs (Intel Xeon).", "Together these used 20 vCPU-minutes."]}}